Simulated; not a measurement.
{"formula": "NaScS2", "space_group": "R-3m", "property": "dielectric response", "method": {"name": "r²SCAN perturbation theory, at 0 K", "program": "dft", "known_error": "In our tests against measurements, in r²SCAN, electronic permittivities over 5, in transition metals' compounds, were typically 16% too high (12 crystals), and static ones under 20 in those compounds were 13% off (10, mostly measured at room temperature)."}, "notes": ["The indices and the reflectance, at normal incidence, hold well below the gap and above the vibrations, and the polarisability is by Clausius and Mossotti's relation. A single permittivity is a mean over directions, and the single index and the reflectance follow from the mean electronic permittivity. The principal indices are listed lowest first, and the birefringence is their spread.", "Tensors have x along a and y in the plane of a and b, and a Born tensor is that of the atom at its site's listed position, with a row for each direction of the field.", "The listed frequencies are harmonic, at Γ and transverse, with each degenerate set given once. Stability away from Γ wasn't calculated.", "The remaining notes are on the crystal's structure and ground state.", "The gap in r²SCAN is typically 20 to 30% too narrow, by our tests."], "caution": "Some of these results are doubtful; see the notes after them.", "structure": {"cell": {"a": 3.76, "c": 19.697}, "sites": [["Na", "3a", 0, 0, 0], ["Sc", "3b", 0, 0, 0.5], ["S", "6c", 0, 0, 0.2391]], "relaxed_in": "r²SCAN", "starting_structure": "a calculated one from the Materials Project"}, "values": {"static_permittivity": 14.2, "electronic_permittivity": 5.47, "ionic_permittivity": 8.78, "refractive_index": 2.34, "principal_refractive_indices": [2.061, 2.466, 2.466], "birefringence": 0.405, "reflectance_below_the_gap": 0.161, "electronic_polarisability_Å3_per_formula_unit": 11.5, "static_permittivity_tensor": [[17.3, 0, 0], [0, 17.3, 0], [0, 0, 8.23]], "electronic_permittivity_tensor": [[6.08, 0, 0], [0, 6.08, 0], [0, 0, 4.25]], "born_charges_e": [{"site": "Na", "mean": 1.25, "tensor": [[1.03, 0, 0], [0, 1.03, 0], [0, 0, 1.68]]}, {"site": "Sc", "mean": 3.46, "tensor": [[4.34, 0, 0], [0, 4.34, 0], [0, 0, 1.68]]}, {"site": "S", "mean": -2.35, "tensor": [[-2.69, 0, 0], [0, -2.69, 0], [0, 0, -1.68]]}], "infrared_active_frequencies_cm-1": [202, 224, 345], "permittivity_that_each_adds": [1.07, 7.45, 0.26], "other_optical_frequencies_cm-1": [145, 219, 299], "highest_polar_longitudinal_frequency_cm-1": 386}, "ground_state": {"method": "r²SCAN", "program": "dft", "energy_above_hull_meV_per_atom": 0, "magnetic_order": "none"}, "notes_on_the_results": {"notes": ["The k-mesh may be coarse for the vibrations. It wasn't refined further, since a small error in their forces would change the static permittivity by under 4%.", "Of the 8.78 that the ions add to the mean permittivity, 7.45 comes from the vibration at 224 cm⁻¹ (kinetic energy 49% S and 46% Sc) and 1.07 from that at 202 cm⁻¹ (80% Na and 18% S). The polar vibrations' mean frequency, weighted by what each adds and taken over inverse squares, is 223 cm⁻¹.", "The lowest optical vibration's kinetic energy is 78% Na and 20% Sc, and the highest one's 64% Sc and 33% S.", "The structure's symmetry forbids piezoelectricity."]}, "run_times": {"this_property": ["r²SCAN DFPT Γ-point phonons, permittivity and Born charges with their ground state (4 atoms, 196 k-points, further k-points of its own for the field's response): 21 s on 4 vCPUs (AMD EPYC)."]}}